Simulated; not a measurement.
{"formula": "Ag2Ga2SeS3", "space_group": "C2", "property": "vacancy", "of": {"defect": "Ga vacancy", "charge": 0}, "method": {"name": "r²SCAN supercell, relaxed in a fixed cell", "program": "dft", "known_error": "In 25 pure metals the vacancy's energy was 0.3 eV from the measured one on average and up to 1.1 eV off, and five vacancies other than O's in compounds with a gap were 0.2 to 1.1 eV too low; no alloy or metallic compound was checked, and of magnetic compounds only two oxides, whose O vacancies were 0.3 and 0.9 eV too high."}, "notes": ["It is in a supercell of 64 atoms that repeats every 11.8 Å.", "In the compound the chemical potential of Ga is at most its element's, and wherever it is lower, the vacancy costs less by as much.", "Only the neutral defect was calculated, though in a crystal with a gap a charged one may cost less.", "The remaining notes are on the crystal's structure and ground state.", "r²SCAN puts Cu's and Ag's filled d levels too high, so such a compound's gap is typically 0.6 to 1.1 eV too narrow, and can close."], "values": {"formation_energy_with_its_atom_put_in_its_element_eV": 4.53, "the_same_with_no_atom_moved_eV": 5.07, "element_as": "α-Ga (space group Cmce)", "change_of_net_moment_muB": 1.0}, "structure": {"cell": {"a": 11.988, "b": 5.763, "c": 5.877, "beta": 118.54}, "sites": [["Ag", "4c", 0.135, 0, 0.871], ["Ga", "4c", 0.126, 0.4825, 0.3803], ["Se", "2a", 0, 0.7101, 0], ["S", "2b", 0, 0.2732, 0.5], ["S", "4c", 0.249, 0.2322, 0.2919]], "relaxed_in": "r²SCAN", "starting_structure": "a calculated one from the Materials Project"}, "ground_state": {"method": "r²SCAN", "program": "dft", "energy_above_hull_meV_per_atom": 3, "magnetic_order": "none"}, "notes_on_the_results": {"notes": ["Relaxing moves the nearest atoms: 3 S by 0.03 to 0.45 Å inwards; 1 Se by 0.62 Å inwards. The distances that shorten by 0.4 Å or more, to under 3.6 Å, are 1 S–Se from 3.87 to 2.29 Å and 2 Ag–Ag from 3.77 to 3.26 Å.", "The crystal's gap in r²SCAN is 1.39 eV, and the vacancy leaves 1.0 empty states about 0.1 eV above the valence band.", "A learned potential (PET-OMat) gave DFT its first guess. It also pushed the atoms around this vacancy to look for other minima, and the lowest that it reached in that way led DFT to the form that counts. Such a search can miss a still lower one. Eight further starting structures for DFT had a new bond between two of the vacancy's anions, or one anion moved into the empty site. Those gave no clearly lower form. Also relaxed: the same site from a starting structure with an anion in the empty site, 0.12 eV higher (its largest move is S's 0.89 Å and its shortest new contact is S–S at 2.12 Å); the same site from its first guess, 0.18 eV higher (its largest move is Ag's 0.26 Å); the same site from a starting structure with bonded anions, 0.36 eV higher (its largest move is Se's 1.29 Å and its shortest new contact is S–Se at 2.27 Å); the same site from a starting structure with bonded anions, 0.40 eV higher; the same site from a starting structure with bonded anions, 0.47 eV higher; the same site from a starting structure with an anion in the empty site, 0.92 eV higher."]}, "run_times": {"this_property": ["The learned potential PET-OMat, relaxations of a supercell with a vacancy (63 atoms, 1 defect position): 84 s on 16 vCPUs (AMD EPYC).", "r²SCAN relaxation in a fixed cell, 21 runs (5 k-points): from 33 s (63 atoms, 6 steps) to 90 s (63 atoms, 15 steps) on 16 vCPUs (AMD EPYC), summing to 22 min.", "r²SCAN single point, 27 runs: from 27 s (63 atoms, 5 k-points, spin-polarised) to 2.8 min (63 atoms, 20 k-points, spin-polarised) on 16 vCPUs (AMD EPYC), summing to 23 min.", "r²SCAN single point, 2 runs (8 atoms): 9 s (40 k-points) and 31 s (160 k-points) on 4 vCPUs (AMD EPYC).", "Together these used 12 vCPU-hours.", "Its runs, timed or not, include those on the perfect crystal, but not any shared ones behind its element's energy."]}}